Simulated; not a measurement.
{"formula": "Na2CuInF7", "space_group": "Pnma", "property": "magnetic ground state among collinear orders", "method": {"name": "r²SCAN", "program": "dft", "known_error": "On insulators without a U in our tests, it told rightly whether a magnet has a net moment or is an antiferromagnet in 124 of 135, missed measured ordered moments by 0.4 μB on average, and gave an order to 9 of 22 that really have none. Its competing phases and elements may have used any of our builds. Put on one zero, their energies agreed within 0.13 meV per atom in nine of ten, but about one magnetic run in fifty ended in another state."}, "notes": ["The moments are spins alone, and a site's is that within a sphere whose radius is about 0.4 of its atom's shortest bond.", "A label such as F5 counts that element's sites, in the structure's order."], "caution": "Some of these results are doubtful; see the notes after them.", "structure": {"cell": {"a": 10.341, "b": 7.21, "c": 7.636}, "sites": [["Na", "4a", 0, 0, 0], ["Na", "4c", 0.2377, 0.25, 0.2822], ["Cu", "4b", 0, 0, 0.5], ["In", "4c", 0.2237, 0.25, 0.7585], ["F", "4c", 0.0697, 0.25, 0.5092], ["F", "4c", 0.1413, 0.25, 0.0102], ["F", "4c", 0.3424, 0.25, 0.5421], ["F", "8d", 0.1236, -0.0029, 0.7386], ["F", "8d", 0.1372, 0.5494, 0.3452]], "relaxed_in": "r²SCAN", "starting_structure": "a calculated one from the Materials Project"}, "values": {"magnetic_order": "antiferromagnetic", "kind_of_order_is_decided_in_this_method": true, "net_moment_μB_per_formula_unit": 0.0, "site_moments_μB": {"Cu": [0.77, -0.77], "F5": [0.05, -0.05]}, "list_of_orders": [{"order": "the ground state's order (spins opposed in all of the Cu–Cu pairs at 3.62 Å, none at 6.40 Å and none at 7.24 Å)", "energy_meV_per_magnetic_atom": -11.8}, {"order": "spins opposed in all of the Cu–Cu pairs at 3.62 Å, half at 6.40 Å and none at 7.24 Å", "energy_meV_per_magnetic_atom": -11.5}, {"order": "spins opposed in all of the Cu–Cu pairs at 3.62 Å, all at 6.40 Å and none at 7.24 Å", "energy_meV_per_magnetic_atom": -11.3}, {"order": "spins opposed in half of the Cu–Cu pairs at 3.62 Å, none at 6.40 Å and all at 7.24 Å", "energy_meV_per_magnetic_atom": -5.9}, {"order": "parallel spins", "energy_meV_per_magnetic_atom": 0}]}, "ground_state": {"method": "r²SCAN", "program": "dft", "energy_above_hull_meV_per_atom": 2}, "notes_on_the_results": {"notes": ["By their coarse meshes of k-points, the list's energies can be several meV off.", "The crystal's relaxation moved far from the starting structure.", "Spins are opposed in all of the Cu–Cu pairs at 3.61 Å. The spins form alternating (010) layers, 3.6 Å apart.", "This is the lowest state found from 13 collinear starts. The list's distances and energies, per Cu, are from rougher runs with fewer k-points, on the structure relaxed from parallel spins. With the two compared states relaxed and with the full k-points, this state lies 14.2 meV per Cu below parallel spins. The list leaves out further states, from −5.7 up.", "Without a U, the gap in r²SCAN of a compound with moments on an open d shell can be several times too narrow."]}}